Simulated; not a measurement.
{"formula": "YRu2Ge2", "space_group": "I4/mmm", "property": "Raman spectrum", "method": {"name": "harmonic modes at Γ, from force constants by perturbation theory in r²SCAN", "program": "The DFT code, with our own scripts for the modes and their symmetries", "known_error": "In our tests on 8 metals, half of 23 measured Raman lines were met within 2.1%, but three were 13 to 15% off."}, "notes": ["Only a few kinds of bond are examined in naming a mode's motion, so it may also stretch others.", "The lines' areas aren't calculated.", "The k-points can move a metal's low modes far: in our tests a denser mesh raised one by half in one metal, and made a large imaginary one real in another."], "caution": "Some of these results are doubtful; see the notes after them.", "structure": {"cell": {"a": 4.242, "c": 9.803}, "sites": [["Y", "2a", 0, 0, 0], ["Ru", "4d", 0, 0.5, 0.25], ["Ge", "4e", 0, 0, 0.3687]], "relaxed_in": "r²SCAN", "starting_structure": "a measured one from the Crystallography Open Database"}, "values": {"lines_allowed_by_symmetry": 4, "strongest_line_cm-1": null, "strongest_line_percent_of_area": null, "strongest_line_efficiency_1e-9_per_cm_per_sr": null, "total_efficiency_1e-9_per_cm_per_sr": null, "lines": [{"frequency_cm-1": 143, "symmetry": "Eg", "kinetic_energy_and_motion": "Ge 54%, Ru 46%"}, {"frequency_cm-1": 166, "symmetry": "B1g", "kinetic_energy_and_motion": "Ru 100%"}, {"frequency_cm-1": 250, "symmetry": "A1g", "kinetic_energy_and_motion": "Ge 100%; stretches Ge–Ge"}, {"frequency_cm-1": 294, "symmetry": "Eg", "kinetic_energy_and_motion": "Ru 54%, Ge 46%; stretches Ru–Ge"}], "optical_modes_by_where_symmetry_allows_them": {"Raman": "A1g + B1g + 2Eg", "infrared": "2A2u + 2Eu"}}, "ground_state": {"method": "r²SCAN", "program": "dft", "energy_above_hull_meV_per_atom": 0, "magnetic_order": "none"}, "notes_on_the_results": {"notes": ["In r²SCAN the crystal has no gap, so any laser would be in resonance.", "A separate calculation of its harmonic spectrum, by frozen waves, found no imaginary mode at its own wavevectors."]}, "run_times": {"this_property": ["r²SCAN DFPT Γ-point phonons with their ground state (5 atoms, 972 k-points): 2.1 min on 16 vCPUs (AMD EPYC)."]}}